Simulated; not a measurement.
{"formula": "Ba2IrIn", "space_group": "Cm", "property": "plasma frequency and Fermi velocity", "method": {"name": "r²SCAN+rVV10", "program": "The DFT code and BoltzTraP2 26.3.1", "known_error": "In our tests on 28 metals, its plasma frequencies missed the measured ones by 13% in the median and were mostly too high, most of all in the magnets Fe and FeSn, at 1.7 and 2.6 times the measured."}, "notes": ["BoltzTraP2 interpolated the bands from 2896 irreducible k-points. The sums over the Fermi surface are at 300 K, without spin–orbit coupling. The plasma frequency is Drude's, unscreened. All electrons are taken to have one mean free path λ, which isn't calculated. Correlations that make electrons heavier are left out.", "These are the figures of the magnetic order that is given, and can change much with that order."], "caution": "The crystal's structure or ground state is in some doubt; see the notes after the results.", "values": {"plasma_frequency_eV": 2.66, "rms_fermi_velocity_1e5_m_per_s": 3.54, "resistivity_times_mean_free_path_1e-16_ohm_m2": 27.5, "lowest_plasma_frequency_eV": 2.17, "highest_plasma_frequency_eV": 3.16, "resistivity_times_mean_free_path_along_best_axis_1e-16_ohm_m2": 20.9, "resistivity_times_mean_free_path_along_worst_axis_1e-16_ohm_m2": 38.4, "spin_polarisation_of_current_percent": -4}, "structure": {"cell": {"a": 8.835, "b": 4.236, "c": 8.8, "beta": 106.6}, "sites": [["Ba", "2a", 0, 0, 0], ["Ba", "2a", 0.1449, 0, 0.5115], ["Ir", "2a", 0.4673, 0, 0.2551], ["In", "2a", 0.7723, 0, 0.2559]], "relaxed_in": "r²SCAN+rVV10", "starting_structure": "a calculated one from the Alexandria database"}, "ground_state": {"method": "r²SCAN+rVV10", "program": "dft", "energy_above_hull_meV_per_atom": 127, "magnetic_order": "ferromagnetic", "kind_of_order_is_decided_in_this_method": false}, "notes_on_the_results": {"notes": ["The plasma frequency is 3.16 eV along a, 2.55 along b and 2.17 normal to the ab plane, with a root mean square of 2.66.", "The resistivity times λ is 20.9 × 10⁻¹⁶ Ω m² at 3° from a, 28.3 along b and 38.4 at 3° from the normal to the ab plane, with a harmonic mean of 27.5.", "The mean plasma frequency is 1.84 eV for the majority spin and 1.92 eV for the minority spin, which add in squares. In these sums the two spins have 0.44 and 0.42 states per eV and atom, with root-mean-square velocities of 3.42 and 3.66 × 10⁵ m/s. With one relaxation time, the current's spin polarisation is 4%, in favour of the minority spin.", "The remaining notes are on the crystal's structure and ground state.", "The magnetic order is undecided, since no order with opposed spins was tried. DFT often gives a metal weak moments that the real one lacks, so this one's may not be real."]}, "run_times": {"this_property": ["r²SCAN+rVV10 single point with band energies, 8 runs (4 atoms, 1,512 k-points, spin-polarised): from 78 s (bands at 320 k-points) to 1.8 min (bands at 1,448 k-points) on 16 vCPUs (AMD EPYC), summing to 12 min.", "BoltzTraP2, band interpolation and Boltzmann transport, 4 runs (4 atoms, 5 bands): from 5 s (163 irreducible k-points) to 60 s (2,896 irreducible k-points) on 4 vCPUs (AMD EPYC), summing to 80 s.", "Together these used 3.3 vCPU-hours."]}}